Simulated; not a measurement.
{"formula": "MnNi6Zn3", "space_group": "P2_1/m", "property": "Bader charges", "method": {"name": "r²SCAN, with Bader's analysis of the density", "program": "our DFT code", "known_error": "In our tests on over 100 crystals, our DFT code's and VASP's mean charges of an element differed by 0.01 e in the median, and by about 0.3 e at most, in perchlorates, where our DFT code's match a calculation with all the electrons."}, "notes": ["Sites are numbered by element in the order of the structure's list, and are given only where an element's atoms differ by 0.05 e or more.", "A Bader charge is not an oxidation state: in a salt it's usually smaller, and in an alloy it also counts how the atoms share the space.", "Our own script averages the atoms' charges, and gives any maximum of the density on a bond between two like atoms of a non-metal or metalloid to those atoms.", "Electrons between the atoms, as in an electride, count as an atom's unless the density has a maximum there.", "The remaining notes are on the crystal's structure and ground state.", "r²SCAN can give a metal moments that are too large, or that the real one lacks, and can choose the wrong order."], "caution": "The crystal's structure or ground state is in some doubt; see the notes after the results.", "structure": {"cell": {"a": 7.647, "b": 3.7, "c": 8.127, "beta": 94.69}, "sites": [["Mn", "2e", 0.054, 0.25, 0.3918], ["Ni", "2e", 0.1484, 0.25, 0.7045], ["Ni", "2e", 0.3545, 0.25, 0.3012], ["Ni", "2e", 0.5492, 0.25, 0.8978], ["Ni", "2e", 0.7485, 0.25, 0.5], ["Ni", "2e", 0.8494, 0.25, 0.7957], ["Ni", "2e", 0.9507, 0.25, 0.0931], ["Zn", "2e", 0.2495, 0.25, 0.0099], ["Zn", "2e", 0.4474, 0.25, 0.6009], ["Zn", "2e", 0.6532, 0.25, 0.1961]], "relaxed_in": "r²SCAN", "starting_structure": "a calculated one from the Alexandria database"}, "values": {"mean_charges_e": {"Mn": 0.65, "Ni": -0.22, "Zn": 0.23}, "charges_of_unlike_sites_e": {"Ni1": -0.3, "Ni2": -0.22, "Ni3": -0.2, "Ni4": -0.31, "Ni5": -0.12, "Ni6": -0.19}, "mean_basin_volumes_Å3": {"Mn": 10.5, "Ni": 11.8, "Zn": 11.0}}, "ground_state": {"method": "r²SCAN", "program": "our DFT code", "energy_above_hull_meV_per_atom": 46, "magnetic_order": "ferromagnetic", "kind_of_order_is_decided_in_this_method": false}, "notes_on_the_results": {"notes": ["The remaining notes are on the crystal's structure and ground state.", "The crystal's relaxation moved far from the starting structure.", "The magnetic order is undecided, since the lowest states are too close to rank with confidence."]}, "run_times": {"this_property": ["Our DFT code, r²SCAN single point with Bader charges (20 atoms, 432 k-points, spin-polarised): 5.4 min on 16 vCPUs (Intel Xeon)."]}}